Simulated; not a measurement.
{"formula": "Zr6Fe7", "space_group": "R-3m", "property": "electric field gradients and quadrupole couplings", "method": {"name": "r²SCAN", "program": "dft", "known_error": "In our tests on 74 crystals, none a known magnet or with a U, 83 quadrupole couplings lay typically 10% from the measured ones, but small ones can be far off, and in four salts with nearly degenerate d orbitals Fe's Mössbauer splittings were mostly 1.6 to 3 times too large."}, "notes": ["The gradients are for atoms at rest. Vzz is the tensor's principal value of largest size. A coupling is the size of eQVzz/h, for the isotope's tabulated quadrupole moment Q (Stone, IAEA, INDC(NDS)-0833, 2021). A site's number counts its element's sites in the structure's order.", "The gradients are those of the magnetic state, whose order, uneven filling of the orbitals or slight distortion can give a site a gradient or an asymmetry that the structure's symmetry forbids. Where it makes a site's atoms differ, the largest is given. An NQR line leaves out the hyperfine field of that order, which would split it.", "The remaining notes are on the crystal's structure and ground state.", "r²SCAN puts the magnetic metals Cr, Fe and Co too low in energy beside many of their compounds, so one that has been made can seem unstable, most of all where that element is among its competing phases.", "r²SCAN can give a metal moments that are too large, or that the real one lacks, and can choose the wrong order."], "caution": "Some of these results are doubtful; see the notes after them.", "structure": {"cell": {"a": 5.063, "c": 28.819}, "sites": [["Zr", "6c", 0, 0, 0.1687], ["Zr", "6c", 0, 0, 0.349], ["Zr", "6c", 0, 0, 0.4512], ["Fe", "3a", 0, 0, 0], ["Fe", "18h", 0.1657, 0.8343, 0.9279]], "relaxed_in": "r²SCAN", "starting_structure": "a calculated one from the Alexandria database"}, "values": {"sites": {"Zr1": {"Vzz_1e21_V_per_m2": -10.1, "asymmetry": 0.0, "Vzz_axis": "along c", "isotope": "91Zr", "quadrupole_coupling_size_MHz": 43.0, "highest_NQR_line_MHz": 12.9}, "Zr2": {"Vzz_1e21_V_per_m2": -0.31, "asymmetry": 0.0, "Vzz_axis": "along c (towards a neighbouring Zr)", "isotope": "91Zr", "quadrupole_coupling_size_MHz": 1.33, "highest_NQR_line_MHz": 0.398}, "Zr3": {"Vzz_1e21_V_per_m2": 11.0, "asymmetry": 0.0, "Vzz_axis": "along c (towards a neighbouring Zr)", "isotope": "91Zr", "quadrupole_coupling_size_MHz": 46.7, "highest_NQR_line_MHz": 14.0}, "Fe1": {"Vzz_1e21_V_per_m2": -6.06, "asymmetry": 0.0}, "Fe2": {"Vzz_1e21_V_per_m2": -4.55, "asymmetry": 0.02}}}, "ground_state": {"method": "r²SCAN", "program": "dft", "energy_above_hull_meV_per_atom": 63, "magnetic_order": "antiferromagnetic"}, "notes_on_the_results": {"notes": ["At Zr2, a coarser mesh of k-points changes the gradient by 6%.", "At Fe1 and Fe2, a coarser mesh of k-points may change the gradient by up to a quarter, or by 0.04 × 10²¹ V/m² where it is small."]}, "run_times": {"this_property": ["r²SCAN single point with electric field gradients, 2 runs (26 atoms, spin-polarised): 19 s (128 k-points) and 33 s (256 k-points) on 16 vCPUs (AMD EPYC)."]}}